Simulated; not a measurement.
{"formula": "WS2", "space_group": "R3m", "property": "point defect", "of": {"defect": "N on S's site", "site": ["S", "3a", 0, 0, 0.2499]}, "method": {"name": "r²SCAN+rVV10 supercell at one k-point, searched from several starting structures in PBEsol, corrected for its size, and set against HSE06's band edges", "program": "VASP 6.6.1, with our DFT code for the band edges and the permittivity, and pydefect 0.10.1 for the correction", "known_error": "Twenty-four acceptors' levels were 0.26 eV from measured ones on average, and mostly too deep; formation energies were 0.5 eV off for Schottky and Frenkel pairs, nearly all in halides, and a like calculation of neutral oxygen vacancies was 0.8 eV off."}, "notes": ["Charges from +1 to −1 were calculated, in a supercell of 48 atoms whose images lie 9.6 Å apart. There, at one mean-value k-point, away from Γ, VASP relaxed seven defect structures with PBEsol, and then, with r²SCAN+rVV10, the best at each charge that the defect held. A relaxation stops, often at its first step in the second functional, once it is predicted to gain under 4 meV more in the first or 8 meV in the second, and that gain is counted. One that runs out of steps may have up to 50 meV left. The size correction (after Kumagai and Oba) uses a static permittivity of 5.5 to 13.4 by axis. Of two sites it is on the one that is lowest at a charge of −1, by 0.00 eV in PBEsol. Its other charges were started only there, and on another site its levels may differ.", "Only the nearest neighbours are listed, so longer bonds may be left out.", "The remaining notes are on the crystal's structure and ground state.", "The gap in r²SCAN+rVV10 is typically 20 to 30% too narrow, by our tests.", "With spin–orbit coupling a gap in r²SCAN+rVV10 is usually too narrow, so it needn't be nearer the real one than the gap without."], "values": {"host_band_gap_eV": 1.61, "stable_charges": [0, -1], "transition_levels": [{"charges": "0/-1", "above_valence_band_eV": 0.09, "below_conduction_band_eV": 1.51, "kind": "shallow acceptor"}], "formation_energy_with_fermi_level_at_valence_band_top_eV": {"0": 1.48, "-1": 1.57}, "formation_energy_with_fermi_level_in_mid_gap_eV": 0.77, "growth_for_these_energies": {"favours_the_defect": "most", "chemical_potentials_from_elements_at_0_K_eV": {"N": -1.03, "S": -1.35}, "in_equilibrium_with": ["N₂ gas at 1000 K and 1 bar", "solid WN from OQMD"]}}, "structure": {"cell": {"a": 3.172, "c": 18.714}, "sites": [["W", "3a", 0, 0, 0], ["S", "3a", 0, 0, 0.2499], ["S", "3a", 0, 0, 0.4168]], "relaxed_in": "r²SCAN+rVV10", "starting_structure": "a measured one from the Crystallography Open Database"}, "ground_state": {"method": "r²SCAN+rVV10", "program": "our DFT code", "energy_above_hull_meV_per_atom": 0, "magnetic_order": "none"}, "notes_on_the_results": {"notes": ["Aligned by the mean electrostatic potential, HSE06's valence-band top lies 0.23 eV below r²SCAN+rVV10's, and its conduction-band bottom 0.19 eV above r²SCAN+rVV10's, whose gap is 1.18 eV with the supercell's settings. These values leave out spin–orbit coupling, which narrows the ground state's gap by 0.13 eV. Unless it is said below, a deep level stays put while those edges move, so its depth changes by that edge's shift.", "The level (0/−1) is shallow: no deeper state of its hole was found by a search that began in PBEsol, and a hydrogen-like model with a calculated band mass of 0.67 free-electron masses binds it by roughly 0.092 eV.", "At a charge of −1, it has 3 W at 2.03 Å, where S had 3 W at 2.41 Å, and lies 0.5 Å off the site.", "N₂ is taken as no richer than at 1000 K and 1 bar, and all else is at 0 K. With the Fermi level less than 0.04 eV below the conduction-band bottom its energy is below zero, so it would form until it had pushed the Fermi level back."]}, "run_times": {"this_property": ["Our DFT code, r²SCAN single point, 2 runs (3 atoms): 2 s (196 k-points) and 3 s (722 k-points) on 4 vCPUs (AMD EPYC).", "Our DFT code, r²SCAN single point with band energies, 3 runs (3 atoms): from 3 s (196 k-points, bands at 37 k-points) to 4 s (196 k-points, bands at 151 k-points) on 4 vCPUs (AMD EPYC), summing to 10 s.", "Our DFT code, HSE06 single point with band energies (3 atoms, 432 k-points, bands at 2 k-points): 15 s on 16 vCPUs (AMD EPYC).", "Our DFT code, r²SCAN DFPT Γ-point phonons, permittivity and Born charges with their ground state (3 atoms, 338 k-points, further k-points of its own for the field's response): 11 s on 4 vCPUs (AMD EPYC).", "pydefect, finite-size charge corrections, 7 runs: 2 s each on 4 vCPUs (AMD EPYC), summing to 14 s.", "Its runs, timed or not, include those on the perfect crystal, and any on an element, but not those behind its hull of competing phases."]}}